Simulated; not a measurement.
{"formula": "HfCuP2", "space_group": "P4/nmm", "property": "optical response and colour of a metal", "method": {"name": "r²SCAN", "program": "dft", "known_error": "In our tests on 21 metals, its reflectance near 633 nm missed the measured one by 4 percentage points in the median, but by 19 to 28 in copper, TiN and AuAl₂, and in an earlier test by 38 in VN."}, "notes": ["The spectrum is that of independent particles, without local fields or spin–orbit coupling. The free electrons' damping isn't calculated, but taken as 0.1 eV. The transitions between bands are smeared by 0.1 eV, and their lifetimes, which would smooth peaks and dips, are left out.", "A reflectance is a flat surface's at normal incidence, and the colour is that of its mirror reflection in daylight. They and ε are means over polarisations. The film is free-standing and has that mean ε, and the sunlight is AM1.5G. The sphere is far smaller than the wavelength, and a value for a range is a mean over photon energy.", "r²SCAN puts the filled d bands of Cu too high, so any transitions from them begin too low, in a true metal by some tenths of an eV.", "The lowest plasmon is taken as the first energy at which ε₁ rises through zero with an ε₂ under 2, or under 5 if that zero is sharp. The strongest peak of energy loss can lie far higher. Over 8 eV ε₁ often grazes zero, so the plasmon can be many eV wide, and another zero could have counted. Its energy hasn't been tested against measurement."], "structure": {"origin_choice": 2, "cell": {"a": 3.572, "c": 9.265}, "sites": [["Hf", "2c", 0.25, 0.25, 0.2849], ["Cu", "2a", 0.75, 0.25, 0], ["P", "2b", 0.75, 0.25, 0.5], ["P", "2c", 0.25, 0.25, 0.8243]], "relaxed_in": "r²SCAN", "starting_structure": "a calculated one from the Alexandria database"}, "values": {"unscreened_plasma_energy_of_free_electrons_eV": 5.07, "least_unscreened_plasma_energy_over_polarisations_eV": 2.95, "polarisation_of_plasmon_and_onset": "across c", "lowest_plasmon_eV": 19.62, "interband_onset_eV": null, "reflectance_percent": {"450 nm": 48, "550 nm": 50, "633 nm": 54, "650 nm": 55}, "permittivity_at_633_nm": {"ε1": 2.0, "ε2": 21}, "interband_ε2": {"0.5 eV": 19, "0.75 eV": 14, "1 eV": 16, "1.25 eV": 17, "1.5 eV": 21, "2 eV": 20, "3 eV": 16, "5 eV": 11}, "colour_CIELAB": {"L*": 76, "a*": 2, "b*": 3, "C*": 4}, "sunlight_absorbed_by_an_opaque_piece_percent": 46, "daylight_through_a_10_nm_film_percent": 25, "width_of_hyperbolic_range_eV": 0.0, "absorption_of_a_small_sphere_in_water_um2_per_um3": {"400 to 700 nm": 13, "700 to 1350 nm": 4.9}, "mean_interband_ε2_from_800_to_2500_nm": 17}, "ground_state": {"method": "r²SCAN", "program": "dft", "energy_above_hull_meV_per_atom": 68, "magnetic_order": "none"}, "notes_on_the_results": {"notes": ["The free electrons' plasma energy is 5.07 eV (5.8 across c and 3.0 along c). The plasmon is given for light polarised across c, where the crystal conducts best. That polarisation's ε₁ first rises through zero at 1.18 eV, but with an ε₂ of 22 that is too damped to count as a plasmon. The lowest zero that is sharp, or has little loss, is the plasmon at 19.62 eV.", "Up to 8 eV, the mean ε₂ of the transitions between bands has a local peak of 26 at 1.8 eV. For light polarised across c, the ε₂ of the transitions between bands is already over 1 at 0.3 eV, the lowest energy that is looked at, so no onset is given. A clear window, in which it stays under 1 just above the plasmon, is looked for only where the plasmon lies under 5 eV.", "At 633 nm, by axis, ε is −2.4 + 22i across c and 11 + 19i along c. Depending on the polarisation, it reflects 58% across c and 48% along c, a contrast of 10 points.", "The absorption of a small sphere of it in water has no strong, clear peak between 0.5 and 5 eV, but rises to 47 μm² per μm³ by 5 eV. The sphere's plasmon needs ε₁ near −3.5 and a small ε₂.", "From 4.27 eV to 6.09 eV, ε₁ is negative for one polarisation and positive for another, and that is the widest of several such stretches. But to count as hyperbolic it has to be larger in size than ε₂ in both, and no such range is 0.05 eV wide. Within that stretch it comes nearest at 4.84 eV, where ε is −3.0 + 12i across c and 2.3 + 12i along c."]}, "run_times": {"this_property": ["r²SCAN single point with independent-particle optics (8 atoms, 486 k-points, 103 bands, k·p interpolation between the k-points): 56 s on 4 vCPUs (AMD EPYC)."]}}